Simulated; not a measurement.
{"formula": "Mg2HgS3", "space_group": "Fdd2", "property": "electric field gradients and quadrupole couplings", "method": {"name": "r²SCAN", "program": "dft", "known_error": "These runs use's own PAW data, which differ from the ground state's."}, "notes": ["The gradients are for atoms at rest. Vzz is the tensor's principal value of largest size. A coupling is the size of eQVzz/h, for the isotope's tabulated quadrupole moment Q (Stone, IAEA, INDC(NDS)-0833, 2021). A site's number counts its element's sites in the structure's order.", "Spin–orbit coupling is left out, which can move the gradients at and beside Hg. In our tests it moved some heavy elements' by next to nothing, and Bi's in Bi₂Se₃ by over half.", "We haven't compared a gradient at Hg with measurement, so the known error doesn't cover it.", "The remaining notes are on the crystal's structure and ground state.", "The gap in r²SCAN is typically 20 to 30% too narrow, by our tests."], "caution": "Some of these results are doubtful; see the notes after them.", "values": {"sites": {"Mg1": {"Vzz_1e21_V_per_m2": -0.156, "asymmetry": 0.08, "isotope": "25Mg", "quadrupole_coupling_size_MHz": 0.752, "highest_NQR_line_MHz": 0.225}, "Mg2": {"Vzz_1e21_V_per_m2": 0.165, "asymmetry": 0.77, "isotope": "25Mg", "quadrupole_coupling_size_MHz": 0.794, "highest_NQR_line_MHz": 0.218}, "Mg3": {"Vzz_1e21_V_per_m2": -0.27, "asymmetry": 0.54, "isotope": "25Mg", "quadrupole_coupling_size_MHz": 1.3, "highest_NQR_line_MHz": 0.371}, "Hg": {"Vzz_1e21_V_per_m2": 1.5, "asymmetry": 0.44, "Vzz_axis": "at 52° to its shortest bond (to S)", "isotope": "201Hg", "quadrupole_coupling_size_MHz": 14.0, "highest_NQR_line_MHz": 7.24}, "S1": {"Vzz_1e21_V_per_m2": 6.08, "asymmetry": 0.06, "isotope": "33S", "quadrupole_coupling_size_MHz": 10.2, "highest_NQR_line_MHz": 5.11}, "S2": {"Vzz_1e21_V_per_m2": -6.17, "asymmetry": 0.81, "isotope": "33S", "quadrupole_coupling_size_MHz": 10.4, "highest_NQR_line_MHz": 5.71}, "S3": {"Vzz_1e21_V_per_m2": 6.18, "asymmetry": 0.04, "isotope": "33S", "quadrupole_coupling_size_MHz": 10.4, "highest_NQR_line_MHz": 5.19}}}, "structure": {"cell": {"a": 8.116, "b": 24.353, "c": 11.504}, "sites": [["Mg", "8a", 0, 0, 0], ["Mg", "8a", 0, 0, 0.4986], ["Mg", "16b", 0.0015, 0.1657, 0.4978], ["Hg", "16b", 0.0004, 0.3312, 0.4989], ["S", "16b", 0, 0.2455, 0.3684], ["S", "16b", 0.0102, 0.0811, 0.875], ["S", "16b", 0.0092, 0.4173, 0.8775]], "relaxed_in": "r²SCAN", "starting_structure": "a calculated one from the Alexandria database"}, "ground_state": {"method": "r²SCAN", "program": "dft", "energy_above_hull_meV_per_atom": 34, "magnetic_order": "none"}, "notes_on_the_results": {"notes": ["Where the asymmetry is near 1, Vzz's sign and axis say little."]}, "run_times": {"this_property": ["r²SCAN single point with electric field gradients (24 atoms, 96 k-points): 2.5 min on 4 vCPUs (Intel Xeon)."]}}